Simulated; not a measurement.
{"what": "the O 1s, Mo 3d and Hf 4f XPS lines at a defect", "defect": "interstitial O", "place": "1.5 Å from the electrode's outer plane at interface 1", "stack": "monoclinic HfO₂(010) between Mo(110) electrodes", "series": ["XPS lines: Interstitial O at the interface, for monoclinic HfO₂ between electrodes, by the electrode"], "model": "The clean cell has 243 atoms and an area of 107 Å², with sides of 10.6 and 10.2 Å. It repeats the electrode and the oxide with no vacuum, so it's a shorted capacitor with two interfaces, whose outer planes of metal are 21.0 Å apart. The electrode is 5 atomic planes of bcc Mo(110). It's strained by +2.5% and −1.0% in the plane, to fit the oxide, which has r²SCAN's lattice. The oxide has its exact formula, with no further oxygen for the electrode. From interface 1 to 2, its planes of 8 cations have 8, 16, 16, 16, 16, 16, 16 and 8 O atoms before, between and after them. The learned potential PET-MAD annealed its faces from 2200 K, with springs that kept the electrode whole and the layers from mixing. r²SCAN took the lowest of 3 such stacks, tried 14 local disturbances on it (none of the last round lowered it by over 0.06 eV), and relaxed its atoms and period. It is one model, and a real interface has many structures.", "method": "XPS binding energies by ΔSCF in VASP 6.6.1, with plane waves to 420 eV and PAW potentials, in the meta-GGA r²SCAN, the meta-GGA LAK and the GGA PBEsol, each self-consistent. A binding energy is the total energy with one core electron taken from one atom, less the ground state's, with the atoms held. The valence electrons relax about the hole. The hole is spherical and has no spin, and the other core electrons are frozen, so there are no multiplets, spin–orbit splittings, satellites or widths. The structures were relaxed beforehand in our DFT code's r²SCAN. The runs have the one k-point (¼, ¼, 0), 0.2 eV of Gaussian smearing and no spin. The electron goes to the Fermi level, so the cell stays neutral. The hole's periodic images are removed by this study's own model of a Gaussian charge between grounded plates, with the oxide's calculated optical permittivity. The metal's electrons screen the hole, partly on its own atom, whose gain is counted in the bands within about 1 eV of the Fermi level. Holes are made only in the metal and within about 5.5 Å of it, since in so small a cell a further one and its images can pull the oxide's conduction band down to the Fermi level. The defect has the lowest form that a search found near its site, from starts that were built by rule or proposed by learned potentials. It's named as it was built, and its bonds show what it became. Only a few of the added and near atoms have a hole. Most near ones were picked for a bond to an added atom or for the largest change of their potential in our DFT code, so they aren't typical. The Fermi level sets its charge. Its own images are removed by that model too, with the static permittivity and a charge that is fitted to the far atoms' levels. The PAW files are Hf_sv_GW, Mo_sv and O. Where mixing didn't settle, a run went on by direct minimisation, and any error from FEXCP is that first try's.", "known_errors": "Against measurements, this study's HSE06 values (r²SCAN's at metals) were off on average by 0.32 eV (28.4%) in 55 shifts of atoms at interfaces or defects (with the right sign in 50 of the 51 of 0.3 eV or more), 0.33 eV (12.1%) in 16 shifts between layers (with the right sign in 16 of the 16 of 0.3 eV or more) and 0.42 eV (42% of a typical shift of 1 eV) in 38 lines counted from another element's or from a metal's Fermi level. Our marks are 25% with nine right signs in ten for each of the first two groups, and 0.5 eV for the third. By those, the first misses. Without GeO₂'s values, whose miss led us to change Ge's PAW file, the first group was 0.29 eV (26.6%) off, and the first misses. 49 more measured values have no calculated one. A measured peak's assignment to a bonding is itself often inferred, and some were measured on another shell, as Ga's and Ge's 3d. Of the shifts in the first two groups, O's 12 were 0.50 eV (32.1%) off. As a test of the frozen core, HSE06's shifts between gas molecules were set against all-electron ΔSCF in PySCF: O 1s was, on average over 15 shifts, 0.02 eV (1%) off; Mo 3d was, in one shift, 0.33 eV (7%) too large; Hf 4f was, on average over 3 shifts, 0.29 eV (21%) too large. The oxide's binding energies include this model's interface dipole, and are probably too high: against 18 measurements, such stacks' barriers for electrons in our DFT code's HSE06 were 0.8 eV off on average (25%) with oxidised interfaces and 1.3 eV (42%) with stoichiometric ones, mostly too low. In r²SCAN, in two stacks on Ru, a 4 × 4 mesh of k-points lowered the metal's line by 0.12 to 0.13 eV, which can be most of a metal atom's shift, and six of the oxide's by up to 0.06 eV (6% of a shift of 1 eV). In four stacks, twice the area moved eight of the oxide's lines by −0.07 to +0.12 eV. It raised most those whose hole draws part of an electron into the oxide, as happens where the barrier is low. ", "notes": ["No value is given where the hole and its periodic images pull an empty level of the oxide down to the Fermi level, and so draw electrons from the metal, which sudden photoemission need not do. That is so in r²SCAN, LAK and PBEsol for Hf108 in the clean stack.", "A hole within 3.5 Å of the metal can take much of an electron from it. Its value is then that of this well-screened state, which lies up to about 1 eV under the poorly screened one, may hold only part of the line's intensity, and doesn't count in a mean line. That is so in r²SCAN, LAK and PBEsol for Hf86 in the clean stack and Hf86 with the defect."], "conventions": "A shift is positive where the binding energy is higher, and counts from a layer's mean line in the clean stack: O 1s and Hf 4f from that of the monoclinic HfO₂(010) and Mo 3d from that of the electrode. A mean line is that of the layer's regular inner atoms, with their mean initial state and the mean screening of up to three of them. In the oxide they are those 3 to 5.5 Å from the metal, which screens them more than it would a thick film, and so unevenly that this zero is uncertain by a few tenths of an eV. A shift's initial-state part is that of the core's Kohn–Sham level in the ground state, and its final-state part is the rest, which comes from how the hole is screened. Each binding energy is calculated as a difference from the same line in a gas, and put on an absolute scale by the measured O 1s at 539.9 eV in H₂O (as given in Huang, J. Chem. Theory Comput., 20, 7990, 2024) and Mo 3d₅/₂ at 233.9 eV in Mo(C₅H₅)₂H₂ (as given in Wiebelhaus, Inorg. Chem.). A shift uses no measured value. Bader charges are our DFT code's, in r²SCAN, without the hole. Atoms keep their numbers in the clean stack. A depth counts from the plane that divides two layers, which an interface's own atoms can lie on either side of. Added atoms follow the last. A change is an atom's binding energy with the defect, less its own in the clean stack. Places in Å count from the defect's centre, with z across the layers.", "mean_lines_of_the_clean_stack": [{"line": "Mo 3d", "layer": "electrode", "inner_atoms": 15, "of_which_a_hole_counts_in_the_mean": 1, "shift_eV": "the zero", "Mo 3d₅/₂ binding energy from the Fermi level, eV": {"r²SCAN": 228.13, "LAK": 228.18, "PBEsol": 228.18}, "standard_deviation_of_their_initial_state_shifts_in_PBEsol_eV": 0.02}, {"line": "Hf 4f", "layer": "monoclinic HfO₂(010)", "inner_atoms": 10, "of_which_a_hole_counts_in_the_mean": 0, "shift_eV": "the zero", "standard_deviation_of_their_initial_state_shifts_in_PBEsol_eV": 0.03}, {"line": "O 1s", "layer": "monoclinic HfO₂(010)", "inner_atoms": 32, "of_which_a_hole_counts_in_the_mean": 3, "shift_eV": "the zero", "O 1s binding energy from the Fermi level, eV": {"r²SCAN": 531.12, "LAK": 531.06, "PBEsol": 531.22}, "standard_deviation_of_their_initial_state_shifts_in_PBEsol_eV": 0.32, "part of the line that is screening by the other layers, in the continuum model, eV": -0.31}], "the_same_atoms_in_the_clean_stack": [{"atom": "Mo67", "place": "in the electrode's outer plane at interface 1", "bonds_angstrom": {"O77": 2.16, "Mo72": 2.613, "Mo61": 2.631, "Mo51": 2.649, "Mo48": 2.71, "Mo66": 2.731, "Mo46": 3.089, "Mo64": 3.172, "Mo63": 3.24, "Mo54": 3.254}, "bader_charge": 0.2, "Mo 3d shift, eV": {"r²SCAN": -0.01, "LAK": -0.01, "PBEsol": -0.02}, "parts_of_PBEsol's_shift_eV": {"initial_state": 0.08, "final_state": -0.1}, "Mo 3d₅/₂ binding energy from the Fermi level, eV": {"r²SCAN": 228.12, "LAK": 228.17, "PBEsol": 228.17}}, {"atom": "Hf86", "place": "2.5 Å into the monoclinic HfO₂(010) from the electrode's outer plane at interface 1", "bonds_angstrom": {"O94": 1.983, "O99": 2.056, "O83": 2.125, "O77": 2.164, "O102": 2.582}, "bader_charge": 2.35, "Hf 4f binding energy from the Fermi level, less that of gaseous HfF₄ from the vacuum, eV": {"r²SCAN": -9.0, "LAK": -8.89, "PBEsol": -8.91}, "its_gain_of_electrons_with_the_hole_in_r²SCAN": 0.41}, {"atom": "O99", "place": "3.9 Å into the monoclinic HfO₂(010) from the electrode's outer plane at interface 1", "bonds_angstrom": {"Hf86": 2.056, "Hf89": 2.163, "Hf108": 2.227, "Hf115": 2.264}, "bader_charge": -1.4, "O 1s shift, eV": {"r²SCAN": 0.58, "LAK": 0.56, "PBEsol": 0.56}, "parts_of_PBEsol's_shift_eV": {"initial_state": 0.58, "final_state": -0.02}, "O 1s binding energy from the Fermi level, eV": {"r²SCAN": 531.7, "LAK": 531.62, "PBEsol": 531.77}, "its_gain_of_electrons_with_the_hole_in_r²SCAN": 0.0}], "with_the_defect": [{"place": "1.5 Å outside the electrode's outer plane at interface 1", "new_bonds_angstrom": {"Mo63–O244": 2.25, "Mo67–O244": 2.26, "Mo72–O244": 2.18, "Hf86–O244": 2.29, "Hf89–O244": 2.1}, "atoms_with_a_hole": [{"atom": "O244", "which": "added", "place": "1.5 Å outside the electrode's outer plane at interface 1", "bonds_angstrom": {"Hf89": 2.101, "Mo72": 2.185, "Mo63": 2.253, "Mo67": 2.265, "Hf86": 2.294}, "bader_charge": -1.35, "O 1s shift, eV": {"r²SCAN": 0.26, "LAK": 0.16, "PBEsol": 0.37}, "parts_of_PBEsol's_shift_eV": {"initial_state": 0.99, "final_state": -0.62}, "O 1s binding energy from the Fermi level, eV": {"r²SCAN": 531.37, "LAK": 531.21, "PBEsol": 531.59}}, {"atom": "Mo67", "which": "bonded to the added O", "place": "in the electrode's outer plane at interface 1", "bonds_angstrom": {"O77": 2.164, "O244": 2.265, "Mo61": 2.657, "Mo51": 2.669, "Mo66": 2.753, "Mo48": 2.757, "Mo71": 2.76, "Mo72": 2.766, "Mo46": 3.119, "Mo64": 3.16, "Mo54": 3.237}, "bader_charge": 0.41, "Mo 3d shift, eV": {"r²SCAN": 0.21, "LAK": 0.2, "PBEsol": 0.2}, "parts_of_PBEsol's_shift_eV": {"initial_state": 0.34, "final_state": -0.14}, "Mo 3d₅/₂ binding energy from the Fermi level, eV": {"r²SCAN": 228.34, "LAK": 228.38, "PBEsol": 228.38}, "change_eV": {"r²SCAN": 0.22, "LAK": 0.21, "PBEsol": 0.21}, "parts_of_PBEsol's_change_eV": {"initial_state": 0.27, "final_state": -0.06}}, {"atom": "Hf86", "which": "bonded to the added O", "place": "2.5 Å into the monoclinic HfO₂(010) from the electrode's outer plane at interface 1", "bonds_angstrom": {"O94": 1.986, "O99": 2.086, "O83": 2.119, "O77": 2.155, "O244": 2.294, "O102": 2.631}, "bader_charge": 2.48, "Hf 4f binding energy from the Fermi level, less that of gaseous HfF₄ from the vacuum, eV": {"r²SCAN": -8.77, "LAK": -8.67, "PBEsol": -8.68}, "its_gain_of_electrons_with_the_hole_in_r²SCAN": 0.43, "change_eV": {"r²SCAN": 0.23, "LAK": 0.22, "PBEsol": 0.22}, "parts_of_PBEsol's_change_eV": {"initial_state": 0.13, "final_state": 0.09}}, {"atom": "O99", "which": "2.6 Å from the defect's centre", "place": "4.0 Å into the monoclinic HfO₂(010) from the electrode's outer plane at interface 1", "bonds_angstrom": {"Hf86": 2.086, "Hf108": 2.187, "Hf115": 2.193, "Hf89": 2.207}, "bader_charge": -1.38, "O 1s shift, eV": {"r²SCAN": 0.5, "LAK": 0.49, "PBEsol": 0.49}, "parts_of_PBEsol's_shift_eV": {"initial_state": 0.39, "final_state": 0.1}, "O 1s binding energy from the Fermi level, eV": {"r²SCAN": 531.62, "LAK": 531.55, "PBEsol": 531.71}, "its_gain_of_electrons_with_the_hole_in_r²SCAN": 0.0, "change_eV": {"r²SCAN": -0.08, "LAK": -0.08, "PBEsol": -0.06}, "parts_of_PBEsol's_change_eV": {"initial_state": -0.19, "final_state": 0.13}}], "near_atoms_angstrom": {"O244": [0.0, 0.0, 0.0], "Hf89": [1.2, 0.76, 1.55], "Mo72": [1.02, 1.2, -1.52], "Mo63": [0.87, -1.56, -1.37], "Mo67": [-1.66, 0.52, -1.45], "Hf86": [-1.14, -1.72, 1.0], "O99": [-0.2, -0.65, 2.52], "O81": [1.12, 2.44, 0.3], "O77": [-2.73, -0.65, 0.01], "O83": [0.55, -2.85, 0.42], "Mo66": [-2.17, -2.18, -1.6], "O105": [0.26, 1.78, 3.01], "O92": [-2.32, 1.68, 2.02], "O103": [2.44, -0.67, 2.53], "Mo51": [-0.48, -0.51, -3.61], "Mo61": [-1.52, 3.17, -1.57], "Mo75": [3.47, -0.86, -1.47]}, "PBEsol's initial-state changes of the near atoms' lines, with no hole, eV": {"Hf89 4f": -0.06, "Mo72 3d": 0.2, "Mo63 3d": 0.23, "Mo67 3d": 0.27, "Hf86 4f": 0.13, "O99 1s": -0.19, "O81 1s": -0.17, "O77 1s": 0.0, "O83 1s": 0.0, "Mo66 3d": -0.05, "O105 1s": 0.04, "O92 1s": 0.0, "O103 1s": -0.05, "Mo51 3d": 0.05, "Mo61 3d": 0.02, "Mo75 3d": -0.04}}], "agreement_of_the_functionals_on_the_changes": {"margin": 0.1, "all methods": {"on_each_atom's_sign": {"agree": 2, "disagree": 0, "too_close_to_tell": 1}, "on_each_pair's_order": {"agree": 2, "disagree": 0, "too_close_to_tell": 1}}, "LAK against r²SCAN": {"on_each_atom's_sign": {"agree": 2, "disagree": 0, "too_close_to_tell": 1}, "on_each_pair's_order": {"agree": 2, "disagree": 0, "too_close_to_tell": 1}, "mean_difference": -0.00667, "mean_absolute_difference_as_percent_of_the_mean_size": 3.8, "mean_absolute_difference_in_changes_between_atoms_as_percent_of_their_mean_size": 3.2}, "PBEsol against r²SCAN": {"on_each_atom's_sign": {"agree": 2, "disagree": 0, "too_close_to_tell": 1}, "on_each_pair's_order": {"agree": 2, "disagree": 0, "too_close_to_tell": 1}, "mean_difference": 0.0, "mean_absolute_difference_as_percent_of_the_mean_size": 7.5, "mean_absolute_difference_in_changes_between_atoms_as_percent_of_their_mean_size": 9.7}}, "median minutes for one hole on 32 CPUs, with each functional starting from the last one's orbitals": {"PBEsol": 19.6, "r²SCAN": 10.6, "LAK": 14.7}, "run_times": ["single points of the ground state in VASP, in PBEsol, then r²SCAN, then LAK, 2 runs (243 to 244 atoms): 1,729 to 4,722 s each on 32 vCPUs (AMD EPYC).", "single points with a core hole in VASP, in PBEsol, then r²SCAN, then LAK, 12 runs (243 to 244 atoms): 1,488 to 4,344 s each on 32 vCPUs (AMD EPYC, Intel Xeon)."]}